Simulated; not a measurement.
{"formula": "Ag4SbSe4", "space_group": "C2/m", "property": "relaxed structure and formation energy", "method": {"name": "r²SCAN+rVV10", "program": "dft"}, "notes": ["A learned potential took the relaxation's first steps, and DFT finished it. No distortion of lower symmetry was looked for, except any that an order of spins or orbitals brings, so the crystal may be unstable against one.", "The values with spin–orbit coupling rest on a further run, with no atom moved. All the others leave it out.", "The hull is built from a list of measured and predicted phases of these elements, in the same method. Most of those were relaxed by a learned potential and then loosely by DFT, which in a few left the potential's cell as it was.", "In our tests the cohesive energies of 22 transition metals missed by 0.4 eV per atom on average, and a compound carries its elements' errors in proportion.", "The states at the Fermi level are averaged over about 0.1 eV.", "A label such as Ag1 counts that element's sites, in the structure's order.", "The formation energy is relative to fcc Ag, rhombohedral Sb and trigonal Se.", "Our list of phases has no other structure of this formula, so none was compared."], "caution": "Some of these results are doubtful; see the notes after them.", "structure": {"cell": {"a": 12.53, "b": 3.935, "c": 10.795, "beta": 131.21}, "sites": [["Ag", "4i", 0.1076, 0, 0.7315], ["Ag", "4i", 0.3539, 0, 0.6036], ["Sb", "2a", 0, 0, 0], ["Se", "4i", 0.2804, 0, 0.3192], ["Se", "4i", 0.4103, 0, 0.0997]], "relaxed_in": "r²SCAN+rVV10", "before_relaxation": {"source": "a calculated one from the Alexandria database", "space_group": "C2/m", "cell": {"a": 13.553, "b": 4.018, "c": 10.303, "beta": 126.58}, "sites": [["Ag", "4i", 0.1655, 0, 0.7913], ["Ag", "4i", 0.3446, 0, 0.5971], ["Sb", "2a", 0, 0, 0], ["Se", "4i", 0.2513, 0, 0.2895], ["Se", "4i", 0.4309, 0, 0.1354]]}}, "values": {"formation_energy_eV_per_atom": -0.099, "energy_above_hull_meV_per_atom": 69, "cohesive_energy_eV_per_atom": 3.02, "band_gap_eV": 0.0, "states_at_fermi_level_per_eV_per_atom": 0.31, "unenhanced_sommerfeld_coefficient_mJ_per_K2_per_mol_of_atoms": 0.74, "density_g_per_cm3": 7.21, "volume_Å3_per_atom": 22.24, "magnetic_order": "none", "formation_energy_with_spin_orbit_eV_per_atom": -0.094, "band_gap_with_spin_orbit_eV": 0.0, "states_at_fermi_level_with_spin_orbit_per_eV_per_atom": 0.31, "dimensions_of_bonding": 3, "is_polar": false, "nearest_neighbours_Å": {"Ag–Se": 2.55, "Sb–Se": 2.81}, "neighbours": {"Ag1": "5 Se (2 at 2.67, 2 at 2.79 and 1 at 3.21 Å) and 2 Ag at 3.18 Å", "Ag2": "4 Se (1 at 2.55, 1 at 2.56 and 2 at 3.04 Å) and 4 Ag (2 at 2.82 and 2 at 3.18 Å)", "Sb": "6 Se (4 at 2.81 and 2 at 2.87 Å) [SbSe₆ octahedron]", "Se1": "5 Ag (1 at 2.56, 2 at 2.67 and 2 at 3.04 Å) and 1 Sb at 2.87 Å", "Se2": "4 Ag (1 at 2.55, 2 at 2.79 and 1 at 3.21 Å) and 2 Sb at 2.81 Å"}, "shortest_distances_of_other_pairs_Å": {"Ag–Sb": 3.9, "Sb–Sb": 3.93}, "lowest_mixture_of_other_formulas": [{"formula": "Ag2Se", "space_group": "P2_12_12_1", "share_of_atoms": 0.444, "formation_energy_eV_per_atom": -0.125, "structure_is_from": "the Materials Project"}, {"formula": "AgSbSe2", "space_group": "C2/c", "share_of_atoms": 0.444, "formation_energy_eV_per_atom": -0.231, "structure_is_by_analogy": true}, {"formula": "AgSe2", "space_group": "Pa-3", "share_of_atoms": 0.111, "formation_energy_eV_per_atom": -0.088, "structure_is_by_analogy": true}], "energy_above_that_mixture_meV_per_atom": 69}, "notes_on_the_results": {"notes": ["The crystal's relaxation moved far from the starting structure.", "Through its 5 Se, Ag1 shares edges with 5 Ag and 3 Sb, and corners with 7 Ag (Ag–Se–Ag 73 to 178°) and 2 Sb. Through its 4 Se, Ag2 shares edges with 3 Ag and 2 Sb, and corners with 9 Ag (Ag–Se–Ag 73 to 178°) and 1 Sb. Through its 6 Se, Sb shares edges with 10 Ag and 2 Sb, and corners with 6 Ag.", "No lower state came from starting with parallel spins."], "on_the_method": {"known_error": "On compounds with a large volume per atom in our tests, it missed measured formation enthalpies by 0.06 eV per atom and volumes by 1.7% on average. Its competing phases and elements may have used any of our builds. Put on one zero, their energies agreed within 0.13 meV per atom in nine of ten, but about one magnetic run in fifty ended in another state."}}, "run_times": {"relaxation_and_ground_state": ["The learned potential PET-MAD, first guess at the structure, which DFT may not use (9 atoms): 15 s on 4 vCPUs (AMD EPYC).", "r²SCAN+rVV10 single point, 2 runs (9 atoms): 10 s (180 k-points, light settings) and 47 s (48 k-points, spin-polarised) on 4 vCPUs (Intel Xeon).", "r²SCAN+rVV10 single point, 3 runs (9 atoms): from 7 s to 15 s (both of those: 180 k-points, spin-polarised, light settings) on 16 vCPUs, summing to 37 s.", "r²SCAN+rVV10 relaxation, 2 runs (9 atoms): 16 s (200 k-points, 4 steps) and 37 s (180 k-points, 10 steps) on 16 vCPUs (Intel Xeon).", "r²SCAN+rVV10 single point with band energies (9 atoms, 240 k-points, bands at 315 k-points): 10 s on 16 vCPUs (AMD EPYC).", "r²SCAN+rVV10 single point with density of states (9 atoms, 108 k-points, 864-point k-mesh for the density of states): 16 s on 16 vCPUs (Intel Xeon).", "r²SCAN+rVV10+SOC single point with density of states (9 atoms, 108 k-points, 864-point k-mesh for the density of states): 79 s on 16 vCPUs (Intel Xeon).", "Together these used 57 vCPU-minutes."]}}